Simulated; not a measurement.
{"formula": "Mg3Au", "space_group": "P-3c1", "property": "optical response and colour of a metal", "method": {"name": "r²SCAN", "program": "dft", "known_error": "In our tests on 21 metals, its reflectance near 633 nm missed the measured one by 4 percentage points in the median, but by 19 to 28 in copper, TiN and AuAl₂, and in an earlier test by 38 in VN."}, "notes": ["The spectrum is that of independent particles, without local fields or spin–orbit coupling. The free electrons' damping isn't calculated, but taken as 0.1 eV. The transitions between bands are smeared by 0.1 eV, and their lifetimes, which would smooth peaks and dips, are left out.", "A reflectance is a flat surface's at normal incidence, and the colour is that of its mirror reflection in daylight. They and ε are means over polarisations. The film is free-standing and has that mean ε, and the sunlight is AM1.5G. The sphere is far smaller than the wavelength, and a value for a range is a mean over photon energy.", "r²SCAN puts the filled d bands of Au too high, so any transitions from them begin too low, in a true metal by some tenths of an eV.", "The lowest plasmon is taken as the first energy at which ε₁ rises through zero with an ε₂ under 2, or under 5 if that zero is sharp. The strongest peak of energy loss can lie far higher. Over 8 eV ε₁ often grazes zero, so the plasmon can be many eV wide, and another zero could have counted. Its energy hasn't been tested against measurement."], "structure": {"cell": {"a": 8.058, "c": 8.49}, "sites": [["Mg", "2a", 0, 0, 0.25], ["Mg", "4d", "1/3", "2/3", 0.1848], ["Mg", "12g", 0.0536, 0.3662, 0.4216], ["Au", "6f", 0.661, 0, 0.25]], "relaxed_in": "r²SCAN", "starting_structure": "a measured one from the Crystallography Open Database"}, "values": {"unscreened_plasma_energy_of_free_electrons_eV": 5.41, "least_unscreened_plasma_energy_over_polarisations_eV": 4.64, "polarisation_of_plasmon_and_onset": "across c", "lowest_plasmon_eV": 9.98, "interband_onset_eV": null, "reflectance_percent": {"450 nm": 71, "550 nm": 71, "633 nm": 70, "650 nm": 70}, "permittivity_at_633_nm": {"ε1": -15, "ε2": 23}, "interband_ε2": {"0.5 eV": 54, "0.75 eV": 36, "1 eV": 31, "1.25 eV": 33, "1.5 eV": 36, "2 eV": 22, "3 eV": 9.0, "5 eV": 2.1}, "plasmonic_quality_−ε1/ε2_at_633_nm": 0.65, "colour_CIELAB": {"L*": 88, "a*": -2, "b*": 0, "C*": 2}, "sunlight_absorbed_by_an_opaque_piece_percent": 28, "daylight_through_a_10_nm_film_percent": 19, "width_of_hyperbolic_range_eV": 0.0, "absorption_of_a_small_sphere_in_water_um2_per_um3": {"400 to 700 nm": 13, "700 to 1350 nm": 3.7}, "mean_interband_ε2_from_800_to_2500_nm": 35}, "ground_state": {"method": "r²SCAN", "program": "dft", "energy_above_hull_meV_per_atom": 0, "magnetic_order": "none"}, "notes_on_the_results": {"notes": ["The DFT code found the electrons' ground state again for the spectrum, with its own PAW datasets, at the structure that an earlier build had relaxed. The spectrum's ε₁ includes, at each photon energy, the part from the empty bands above those that are summed, and from the atoms' cores where their datasets allow that.", "The free electrons' plasma energy is 5.41 eV (5.8 across c and 4.6 along c). The plasmon is given for light polarised across c, where the crystal conducts best. With the transitions between bands, the lowest plasmon lies at 9.98 eV, where that polarisation's ε₁ rises through zero and ε₂, with the free electrons' part, is 0.99.", "For light polarised across c, the ε₂ of the transitions between bands is already over 1 at 0.3 eV, the lowest energy that is looked at, so no onset is given. A clear window, in which it stays under 1 just above the plasmon, is looked for only where the plasmon lies under 5 eV.", "At 633 nm, depending on the polarisation, it reflects 69% across c and 72% along c, a contrast of 3 points.", "Between 0.5 and 5 eV, a small sphere of it in water absorbs with its most prominent peak at 4.90 eV, where its cross-section for each volume is 241 μm² per μm³ and ε is −3.4 + 2.1i. The sphere's plasmon needs ε₁ near −3.5 and a small ε₂.", "From 0.90 eV to 1.48 eV, ε₁ is negative for one polarisation and positive for another. But to count as hyperbolic it has to be larger in size than ε₂ in both, and no such range is 0.05 eV wide. Within that stretch it comes nearest at 1.20 eV, where ε is −18 + 29i across c and 14 + 38i along c."]}, "run_times": {"this_property": ["r²SCAN single point with independent-particle optics (24 atoms, 144 k-points, 140 empty bands, k·p interpolation between the k-points): 2.1 min on 16 vCPUs (Intel Xeon)."]}}